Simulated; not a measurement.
{"series": "Core levels after adsorption of O2 on the bare (100) faces of group IV", "what_changes": "the crystal", "about": "These values are gathered from the members' own records, and the series may have further members that aren't given here. A pair of members is compared in the methods that have both. The methods disagree on it if two put it in opposite orders, each by more than any stated margin, and it's otherwise too close to tell if one is within that margin. Signs are counted likewise. A percentage is null where the mean size is within the margin. Agreement between methods doesn't show that they're right.", "quantities": [{"quantity": "O 1s binding energy from the clean face's vacuum level, in eV", "methods_and_checks": ["Plane-wave PAW DFT in VASP 6.6.1, as the difference of total energies with and without a core hole, corrected on a surface for the hole's periodic images. Each functional takes the same structure, which r²SCAN+rVV10 in our DFT code relaxed, mostly from a learned potential's proposal. Each element's binding energies are tied to one measured line, so the functionals' agreement on their size shows little, and it's their changes between members that test them. The runs have a frozen core, and on our test molecules r²SCAN's 2p shifts of Al, Si, P and S were on average 6 to 7% larger than all-electron PySCF's, by up to 0.6 eV, and some metals' were off by as large a share or more. A small shift whose initial- and final-state parts nearly cancel can be off by a larger one. A member with unlike atoms of an element gives the sort that its note names. Unless the quantity names an element, that atom can be of another element from one member to the next, as the one that binds comes first. Outside metals each face has its own zero, its vacuum level, so a change of binding energy between faces includes that of their potentials, and spectra wouldn't show it as it stands. Members can differ in their site and coverage, and their own records have the known errors."], "members": [{"member": "bare Si₀.₅Ge₀.₅(100), with buckled dimers (p(2×2))", "note": "1s of O in O2, bonded to O, and to Si of the surface; its own record has a doubt. Its energy was slow to settle, probably as electrons drifted into a level that the hole pulls down, so every functional's value may include some or all of that transfer.", "r²SCAN": 536.39, "HSE06": 536.37, "PBEsol": 536.52}, {"member": "bare Ge(100), with buckled dimers (p(2×2))", "note": "1s of O in O2, bonded to O, and to Ge of the surface; its own record has a doubt. Its energy was slow to settle, probably as electrons drifted into a level that the hole pulls down, so every functional's value may include some or all of that transfer.", "r²SCAN": 535.71, "HSE06": 535.65, "PBEsol": 535.89}], "agreement": {"margin": 0.1, "all methods": {"on_each_member's_sign": {"agree": 2, "disagree": 0}, "on_each_pair's_order": {"agree": 1, "disagree": 0}}, "HSE06 against r²SCAN": {"on_each_member's_sign": {"agree": 2, "disagree": 0}, "on_each_pair's_order": {"agree": 1, "disagree": 0}, "mean_difference": -0.04, "mean_absolute_difference_as_percent_of_the_mean_size": 0.0, "mean_absolute_difference_in_changes_between_members_as_percent_of_their_mean_size": 5.9}, "PBEsol against r²SCAN": {"on_each_member's_sign": {"agree": 2, "disagree": 0}, "on_each_pair's_order": {"agree": 1, "disagree": 0}, "mean_difference": 0.155, "mean_absolute_difference_as_percent_of_the_mean_size": 0.0, "mean_absolute_difference_in_changes_between_members_as_percent_of_their_mean_size": 7.4}}}, {"quantity": "shift from the substrate's own line, of a surface atom that the species has changed, in eV", "methods_and_checks": ["Plane-wave PAW DFT in VASP 6.6.1, as the difference of total energies with and without a core hole, corrected on a surface for the hole's periodic images. Each functional takes the same structure, which r²SCAN+rVV10 in our DFT code relaxed, mostly from a learned potential's proposal. Each element's binding energies are tied to one measured line, so the functionals' agreement on their size shows little, and it's their changes between members that test them. The runs have a frozen core, and on our test molecules r²SCAN's 2p shifts of Al, Si, P and S were on average 6 to 7% larger than all-electron PySCF's, by up to 0.6 eV, and some metals' were off by as large a share or more. A small shift whose initial- and final-state parts nearly cancel can be off by a larger one. A member with unlike atoms of an element gives the sort that its note names. Unless the quantity names an element, that atom can be of another element from one member to the next, as the one that binds comes first. Outside metals each face has its own zero, its vacuum level, so a change of binding energy between faces includes that of their potentials, and spectra wouldn't show it as it stands. Members can differ in their site and coverage, and their own records have the known errors."], "members": [{"member": "bare Si₀.₅Ge₀.₅(100), with buckled dimers (p(2×2))", "note": "2p3/2 of surface Si bonded to Si and 2 Ge, and to O of the species", "r²SCAN": 0.34, "HSE06": 0.36, "PBEsol": 0.3}, {"member": "bare Ge(100), with buckled dimers (p(2×2))", "note": "3d5/2 of surface Ge bonded to 3 Ge, and to O of the species", "r²SCAN": 0.09, "HSE06": 0.11, "PBEsol": 0.09}], "agreement": {"margin": 0.1, "all methods": {"on_each_member's_sign": {"agree": 1, "disagree": 0, "too_close_to_tell": 1}, "on_each_pair's_order": {"agree": 1, "disagree": 0}}, "HSE06 against r²SCAN": {"on_each_member's_sign": {"agree": 1, "disagree": 0, "too_close_to_tell": 1}, "on_each_pair's_order": {"agree": 1, "disagree": 0}, "mean_difference": 0.02, "mean_absolute_difference_as_percent_of_the_mean_size": 9.3, "mean_absolute_difference_in_changes_between_members_as_percent_of_their_mean_size": 0.0}, "PBEsol against r²SCAN": {"on_each_member's_sign": {"agree": 1, "disagree": 0, "too_close_to_tell": 1}, "on_each_pair's_order": {"agree": 1, "disagree": 0}, "mean_difference": -0.02, "mean_absolute_difference_as_percent_of_the_mean_size": 9.3, "mean_absolute_difference_in_changes_between_members_as_percent_of_their_mean_size": 16.0}}}]}